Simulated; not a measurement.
{"formula": "Li2EuSiO4", "space_group": "I-42m", "property": "effective masses", "method": {"name": "r²SCAN without spin–orbit coupling or phonons, as the bare bands' conductivity masses, averaged over each edge's carriers at 300 K", "program": "The DFT code and BoltzTraP2 26.3.1", "known_error": "We have no test on magnets or on bands as narrow as its holes', whose masses depend strongly on the functional, and whose real carriers often hop as small polarons."}, "notes": ["A carrier's mass is the harmonic mean over directions.", "The distance to the next band is the least at one k-point, among the states within 0.1 eV of the edge.", "A density-of-states mass is that of one band with both spins which would hold as many carriers.", "Spin–orbit coupling on its heavy atoms can change the masses markedly.", "The moments are held in their order, which a real crystal may have lost at 300 K. Another order, even of nearly the same energy, can halve or double a heavy mass.", "Values are capped at 50 mₑ. A heavier mass is only rough, and the interpolation's noise can make it far too light.", "r²SCAN puts europium's filled 4f states too high, so the holes here may be theirs where a real crystal's aren't.", "Coordinates of k are in the reciprocal axes of the conventional cell.", "The remaining notes are on the crystal's structure and ground state.", "r²SCAN can make the volume of a compound of divalent Eu 5% too small.", "r²SCAN puts europium's filled 4f states too high, so the real gap may be much wider than r²SCAN's.", "r²SCAN can choose the wrong magnetic order, or give one to a crystal that really has none."], "caution": "Some of these results are doubtful; see the notes after them.", "structure": {"cell": {"a": 5.148, "c": 6.671}, "sites": [["Li", "4d", 0, 0.5, 0.25], ["Eu", "2a", 0, 0, 0], ["Si", "2b", 0, 0, 0.5], ["O", "8i", 0.1837, 0.1837, 0.3569]], "relaxed_in": "r²SCAN", "starting_structure": "a calculated one from the Open Quantum Materials Database"}, "values": {"electron_mass_mₑ": 0.52, "electron_masses_by_direction_mₑ": {"in the ab plane": 0.51, "along c": 0.56}, "electron_density_of_states_mass_mₑ": 0.32, "effective_density_of_conduction_states_at_300_K_per_cm3": 4.6e+18, "conduction_bottom_at": "Γ", "distance_to_the_next_conduction_band_of_its_spin_eV": 0.37, "distance_to_the_conduction_bottom_of_the_other_spin_eV": 0.19, "hole_mass_mₑ": "over 50", "hole_masses_by_direction_mₑ": {"in the ab plane": "over 50", "along c": "over 50"}, "hole_density_of_states_mass_mₑ": "over 50", "valence_top_at": "zone-boundary point k = (0, 0, 1)", "distance_to_the_next_valence_band_of_its_spin_eV": 0.0, "distance_to_the_valence_top_of_the_other_spin_eV": "over 3"}, "ground_state": {"method": "r²SCAN", "program": "dft", "energy_above_hull_meV_per_atom": 5, "magnetic_order": "ferromagnetic"}, "notes_on_the_results": {"notes": ["Holes, whose edge lies at the zone-boundary point k = (0, 0, 1): 110 mₑ in the ab plane and 100 along c, with a harmonic mean of 110. Their density-of-states mass, that of one band with both spins which would hold as many carriers as all their valleys do, is 65 mₑ. Two bands of one spin meet at the edge, to within 5 meV. The other spin's edge lies about 4.73 eV lower.", "HSE06 puts the valence top at zone-boundary point k = (0.5, 0, 0.5), so the holes' masses may differ from these.", "The gap of these bands, 1.11 eV, is well under HSE06's, 3.09, so their edges may be other states than the real ones, or have other shapes.", "The remaining notes are on the crystal's structure and ground state.", "The crystal lies 5 meV per atom above another structure of this formula, one from the Materials Project in space group P3_121."]}, "run_times": {"this_property": ["r²SCAN single point with band energies, 3 runs (8 atoms, 8×8×8 k-mesh, spin-polarised): from 23 s (bands at 44 k-points) to 29 s (bands at 60 k-points) on 4 vCPUs (Intel Xeon), summing to 81 s.", "r²SCAN single point with band energies, 2 runs (8 atoms, 8×8×8 k-mesh, bands at 320 k-points, spin-polarised): 14 to 17 s each on 16 vCPUs (Intel Xeon).", "BoltzTraP2, band interpolation and Boltzmann transport (8 atoms, 10 bands, 134 irreducible k-points): 9 s on 4 vCPUs (AMD EPYC).", "Together these used 14 vCPU-minutes."]}}